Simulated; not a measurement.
{"formula": "Nb6MnRu5", "space_group": "Immm", "property": "orbital make-up of the electronic states", "method": {"name": "r²SCAN, with Löwdin's projections of the states", "program": "our DFT code", "known_error": "In our tests on 61 crystals, our DFT code and VASP agreed within 0.05 eV on a centre and 1 point on a share nine times in ten, but another choice of orbitals often changes a share by 10 to 60% of itself, and typically moves a centre by 0.1 eV, or by 0.3 for an early metal's d and 0.7 for a metal's p."}, "notes": ["Our DFT code projects the states on free atoms' orbitals, made orthogonal by Löwdin's method, and our own script averages over energy, so counts and shares are approximate.", "A shell's centre is the mean energy of the middle 80% of its filled states, over all its element's atoms, and its marks are the means around their 10% and 90% points. Its count includes its share of the bonds, so a formally empty shell has one too.", "Energies are from the Fermi level, and states are counted down to −12 eV, or −17 for Nb 4d. A shell may have gaps between its marks, so its centre is a mean and needn't be a level. Weight in a distant band can pull a mark far out, and the centre too.", "Densities of states are of both spins, and are converged to about 5%, except beside narrow peaks and in dips. Those at the Fermi level are averaged over about 0.1 eV, so beside a steep edge they take in its tail.", "The rest of the states lies in shells that aren't named, such as most elements' outer s, or in no orbital, as between the atoms. Most metals' empty p shells aren't projected on, so their neighbours' counts and shares take in part of that weight.", "The remaining notes are on the crystal's structure and ground state.", "r²SCAN can give a metal moments that are too large, or that the real one lacks, and can choose the wrong order."], "values": {"filled_shells": {"Nb 4d": {"electrons_per_atom": 4.1, "centre_eV": -3.19, "lower_mark_eV": -5.1, "upper_mark_eV": -0.7}, "Mn 3d": {"electrons_per_atom": 5.8, "centre_eV": -2.07, "lower_mark_eV": -4.0, "upper_mark_eV": -0.5}, "Ru 4d": {"electrons_per_atom": 7.2, "centre_eV": -3.42, "lower_mark_eV": -5.0, "upper_mark_eV": -1.5}}, "states_at_the_fermi_level_per_eV_per_atom": 0.79, "mean_states_per_eV_per_atom_in_ranges_from_the_fermi_level": {"−1.5 to 0 eV": 0.6, "−0.3 to 0 eV": 0.77, "0 to 0.3 eV": 1.07, "0 to 1.5 eV": 1.41}, "shares_at_the_fermi_level_percent": {"Nb 4d": 57, "Ru 4d": 29, "Mn 3d": 6, "the rest": 8}, "states_at_the_fermi_level_per_eV_per_atom_of_its_element": {"Nb 4d": 0.91, "Mn 3d": 0.56, "Ru 4d": 0.55}}, "structure": {"cell": {"a": 4.448, "b": 6.249, "c": 13.509}, "sites": [["Nb", "4g", 0, 0.2407, 0], ["Nb", "8l", 0, 0.2559, 0.3381], ["Mn", "2b", 0, 0.5, 0.5], ["Ru", "2c", 0.5, 0.5, 0], ["Ru", "4i", 0, 0, 0.1759], ["Ru", "4j", 0.5, 0, 0.3335]], "relaxed_in": "r²SCAN", "starting_structure": "a calculated one from the Alexandria database"}, "ground_state": {"method": "r²SCAN", "program": "our DFT code", "energy_above_hull_meV_per_atom": 93, "magnetic_order": "antiferromagnetic"}, "notes_on_the_results": {"notes": ["Within 1.5 eV of the Fermi level the density of states, per eV and atom and averaged over about 0.1 eV, is highest (1.60) at +0.65 eV. Within 1.5 eV of the Fermi level it is lowest (0.39) at −0.70 eV."]}, "run_times": {"this_property": ["Our DFT code, r²SCAN single point with density of states (24 atoms, 144 k-points, 825-point k-mesh for the density of states, spin-polarised): 4.5 min on 16 vCPUs (Intel Xeon)."]}}